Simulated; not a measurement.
{"formula": "Co7Pt3", "space_group": "C2/m", "property": "plasma frequency and Fermi velocity", "method": {"name": "r²SCAN", "program": "The DFT code and BoltzTraP2 26.3.1", "known_error": "In our tests on 28 metals, its plasma frequencies missed the measured ones by 13% in the median and were mostly too high, most of all in the magnets Fe and FeSn, at 1.7 and 2.6 times the measured."}, "notes": ["BoltzTraP2 interpolated the bands from 1318 irreducible k-points. The sums over the Fermi surface are at 300 K, without spin–orbit coupling. The plasma frequency is Drude's, unscreened. All electrons are taken to have one mean free path λ, which isn't calculated. Correlations that make electrons heavier are left out.", "These are the figures of the magnetic order that is given, and can change much with that order.", "The remaining notes are on the crystal's structure and ground state.", "r²SCAN puts the magnetic metals Cr, Fe and Co too low in energy beside many of their compounds, so one that has been made can seem unstable, most of all where that element is among its competing phases.", "r²SCAN can give a metal moments that are too large, or that the real one lacks, and can choose the wrong order."], "values": {"plasma_frequency_eV": 5.61, "rms_fermi_velocity_1e5_m_per_s": 4.66, "resistivity_times_mean_free_path_1e-16_ohm_m2": 9.89, "lowest_plasma_frequency_eV": 5.36, "highest_plasma_frequency_eV": 5.84, "resistivity_times_mean_free_path_along_best_axis_1e-16_ohm_m2": 8.59, "resistivity_times_mean_free_path_along_worst_axis_1e-16_ohm_m2": 12.1, "spin_polarisation_of_current_percent": 58}, "structure": {"cell": {"a": 13.283, "b": 3.695, "c": 5.198, "beta": 102.73}, "sites": [["Co", "2a", 0, 0, 0], ["Co", "4i", 0.2, 0, 0.5956], ["Co", "4i", 0.4005, 0, 0.6997], ["Co", "4i", 0.4052, 0, 0.1948], ["Pt", "2c", 0, 0, 0.5], ["Pt", "4i", 0.1969, 0, 0.1068]], "relaxed_in": "r²SCAN", "starting_structure": "a calculated one from the Alexandria database"}, "ground_state": {"method": "r²SCAN", "program": "dft", "energy_above_hull_meV_per_atom": 41, "magnetic_order": "ferromagnetic"}, "notes_on_the_results": {"notes": ["The plasma frequency is 5.84 eV at 2° from the normal to the ab plane, 5.62 along b and 5.36 at 2° from a, with a root mean square of 5.61.", "The resistivity times λ is 8.59 × 10⁻¹⁶ Ω m² along b, 9.60 at 5° from the normal to the ab plane and 12.1 at 5° from a, with a harmonic mean of 9.89.", "The mean plasma frequency is 4.99 eV for the majority spin and 2.56 eV for the minority spin, which add in squares. In these sums the two spins have 0.12 and 0.57 states per eV and atom, with root-mean-square velocities of 10.0 and 2.33 × 10⁵ m/s. With one relaxation time, the current's spin polarisation is 58%, in favour of the majority spin."]}, "run_times": {"this_property": ["r²SCAN single point with band energies, 9 runs (10 atoms, 768 k-points, spin-polarised): from 41 s (bands at 176 k-points) to 63 s (bands at 329 k-points) on 16 vCPUs (AMD EPYC), summing to 8.0 min.", "BoltzTraP2, band interpolation and Boltzmann transport, 3 runs (10 atoms): from 36 s (19 bands, 176 irreducible k-points) to 45 s (20 bands, 1,318 irreducible k-points) on 4 vCPUs (AMD EPYC), summing to 2.0 min.", "Together these used 2.3 vCPU-hours."]}}